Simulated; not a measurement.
{"formula": "Ba8In8O19", "space_group": "Cm", "property": "surface energy and band edges", "of": {"face": "(0 2 1)", "terminations": ["2 O (out of 3 O), with O at 0.18 Å beneath it as cut", "O (out of 3 O), with O at 0.29 Å beneath it as cut"]}, "method": {"name": "r²SCAN on a slab", "program": "dft"}, "notes": ["The cut isn't flat, but goes round some atoms.", "The cut breaks 14.6 Ba–O (2.64 to 3.18 Å), 5.9 In–O (2.12 to 2.35 Å) and 1.0 In–In (3.03 Å) bonds per nm², for the two new faces together.", "The slab's two sides differ, so its energy and stress are their means, and any pair of numbers is in the order of the terminations.", "The slab is bare and stoichiometric. A learned potential (PET-OMat) chose its cut.", "The remaining notes are on the crystal's structure and ground state.", "The gap of an oxide of Zn, Cd, In or tetravalent Sn in r²SCAN is often half the real one."], "caution": "Some of these results are doubtful; see the notes after them.", "values": {"mean_surface_energy_J_per_m2": null, "ionisation_energy_eV": null, "electron_affinity_eV": null}, "structure": {"cell": {"a": 8.632, "b": 16.593, "c": 8.498, "beta": 91.66}, "sites": [["Ba", "4b", 0, 0.1372, 0], ["Ba", "4b", -0.0008, 0.36, 0.5024], ["Ba", "4b", 0.0183, 0.3614, 0.9884], ["Ba", "4b", 0.0235, 0.1454, 0.4871], ["In", "2a", 0.2398, 0, 0.7801], ["In", "2a", 0.3007, 0, 0.2261], ["In", "2a", 0.7503, 0, 0.3308], ["In", "2a", 0.8013, 0, 0.6852], ["In", "4b", 0.2585, 0.2526, 0.2419], ["In", "4b", 0.2576, 0.2527, 0.7441], ["O", "2a", 0.0053, 0, 0.8278], ["O", "2a", 0.365, 0, 0.9926], ["O", "2a", 0.5077, 0, 0.3554], ["O", "4b", 0.0074, 0.2412, 0.7469], ["O", "4b", 0.008, 0.2595, 0.2471], ["O", "4b", 0.2162, 0.1133, 0.2605], ["O", "4b", 0.2198, 0.3883, 0.7602], ["O", "4b", 0.2604, 0.2583, 0.4926], ["O", "4b", 0.2619, 0.243, 0.9933], ["O", "4b", 0.275, 0.1144, 0.702], ["O", "4b", 0.2832, 0.39, 0.2181]], "relaxed_in": "r²SCAN", "starting_structure": "a calculated one from the Materials Project", "slab": {"atoms": 105, "thickness_A": 17.8, "surface_cell": {"a": 8.63, "b": 12.55, "gamma": 108.9}}}, "ground_state": {"method": "r²SCAN", "program": "dft", "energy_above_hull_meV_per_atom": 15, "magnetic_order": "none"}, "notes_on_the_results": {"notes": ["As cut, the slab has an electric field inside, from a polar cut or from charge that passes between its sides, and it wasn't relaxed. Another termination of this face needn't have one. Such a field tilts a slab's levels, and makes its energy depend on its thickness. So its figures are unreliable, and none is given as a value."], "on_the_method": {"known_error": "None applies, since it gives no value."}}, "run_times": {"this_property": ["The learned potential PET-OMat, first guess at the structure, which DFT may not use (35 atoms): 10 s on 4 vCPUs (AMD EPYC).", "The learned potential PET-OMat, screening and relaxations of candidate slabs, 5 runs: from 75 s (at most 128 atoms, 1 face) to 5.3 min (at most 128 atoms, 12 faces) on 16 vCPUs, summing to 16 min.", "r²SCAN single point, 22 runs: from 13 s (35 atoms, 3×3×3 k-mesh) to 10 min (105 atoms, 42 k-points, cell with vacuum) on 16 vCPUs, summing to 58 min.", "r²SCAN single point, 3 runs: from 20 s (35 atoms, 3×3×3 k-mesh) to 42 s (70 atoms, 9 k-points, cell with vacuum) on 16 vCPUs (AMD EPYC), summing to 86 s.", "r²SCAN single point (35 atoms, 336 k-points): 9 s on one H100 GPU.", "r²SCAN relaxation in a fixed cell (70 atoms, 4 k-points, cell with vacuum, 6 steps): 37 s on 16 vCPUs (AMD EPYC).", "r²SCAN relaxation in a fixed cell, 3 runs (4 k-points, cell with vacuum): from 42 s (70 atoms, 6 steps) to 1.9 min (105 atoms, 7 steps) on 16 vCPUs (AMD EPYC), summing to 4.0 min.", "r²SCAN single point with band energies, 3 runs: from 16 s (35 atoms, 3×3×3 k-mesh, bands at 1 k-point) to 3.6 min (105 atoms, 9 k-points, bands at 20 k-points, cell with vacuum) on 16 vCPUs (AMD EPYC), summing to 7.2 min.", "r²SCAN single point with band energies (35 atoms, 20 k-points, bands at 1 k-point): 34 s on 4 vCPUs (AMD EPYC).", "HSE06 single point with band energies (35 atoms, 3×3×3 k-mesh, bands at 3 k-points): 50 s on 32 vCPUs (Intel Xeon).", "HSE06 single point, 2 runs (70 atoms, 4 k-points, cell with vacuum): 1.8 to 2.4 min each on 16 vCPUs.", "Together these used 25 vCPU-hours and 9 s of an H100.", "These runs were for 7 cuts of its faces together."]}}